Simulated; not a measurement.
{"formula": "Zr6NbIr5", "space_group": "Cmmm", "property": "Mössbauer parameters", "of": {"nucleus": "193Ir"}, "method": {"name": "r²SCAN", "program": "dft", "known_error": "These runs use's own PAW data, which differ from the ground state's."}, "notes": ["Spin–orbit coupling is left out, which can move the gradients at and beside Ir. In our tests it moved some heavy elements' by next to nothing, and Bi's in Bi₂Se₃ by over half."], "values": {"sites": {"Ir1": {"isomer_shift_mm_per_s": 1.44, "quadrupole_splitting_mm_per_s": -3.49, "Vzz_1e21_V_per_m2": -22.7, "asymmetry": 0.02, "Vzz_axis": "along c"}, "Ir2": {"isomer_shift_mm_per_s": 1.51, "quadrupole_splitting_mm_per_s": 2.12, "Vzz_1e21_V_per_m2": 13.8, "asymmetry": 0.01, "Vzz_axis": "along c"}, "Ir3": {"isomer_shift_mm_per_s": 1.62, "quadrupole_splitting_mm_per_s": null}}, "mean_isomer_shift_mm_per_s": 1.54}, "structure": {"cell": {"a": 4.63, "b": 13.898, "c": 6.721}, "sites": [["Zr", "4k", 0, 0, 0.2519], ["Zr", "8n", 0, 0.3328, 0.2505], ["Nb", "2b", 0.5, 0, 0], ["Ir", "2c", 0.5, 0, 0.5], ["Ir", "4i", 0, 0.1682, 0], ["Ir", "4j", 0, 0.1682, 0.5]], "relaxed_in": "r²SCAN", "starting_structure": "a calculated one from the Alexandria database"}, "ground_state": {"method": "r²SCAN", "program": "dft", "energy_above_hull_meV_per_atom": 70, "magnetic_order": "none"}, "notes_on_the_results": {"notes": ["The parameters are for atoms at rest. Velocities are for the γ ray of 73 keV. The splitting has the sign of eQVzz, for the ground level's tabulated quadrupole moment Q of +751 mb (Stone, IAEA, INDC(NDS)-0833, 2021). A site's number counts its element's sites in the structure's order.", "At Ir3 the quadrupole splitting comes out as 0.20 mm/s in size. That isn't given as a value, since a coarser mesh of k-points changes it by 0.20 mm/s.", "By Löwdin's projections in the DFT code, Ir1's d orbitals hold 8.00 electrons, and dxy + dx²−y² − (dxz + dyz)/2 − dz² is +0.04, with z along the axis of Vzz; Ir2's d orbitals hold 7.97 electrons, and dxy + dx²−y² − (dxz + dyz)/2 − dz² is −0.09, with z along the axis of Vzz. These counts move charge from anions to cations, so they compare only between sites with like neighbours, and to about 0.03 electron. A positive imbalance makes Vzz more positive, but uneven p orbitals, which aren't counted, often outweigh it.", "The isomer shift is against Ir metal, from the density at the nucleus by a straight line that is fitted to the measured shifts of 7 sites. So few sites make the known error itself unsure, and five of them are complex ions, which we calculated in salts of our own choice."]}, "run_times": {"this_property": ["r²SCAN single point with electric field gradients (12 atoms, 900 k-points): 2.9 min on 4 vCPUs (Intel Xeon).", "r²SCAN single point with electric field gradients on a coarser k-mesh as a check (12 atoms, 432 k-points): 65 s on 4 vCPUs (Intel Xeon).", "r²SCAN single point (12 atoms, 432 k-points): 29 s on 16 vCPUs (Intel Xeon).", "Together these used 24 vCPU-minutes."]}}